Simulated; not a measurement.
{"series": "dmap* → CH3N(CH3)CH2C(CH3)O* + H* (dmap is 1-dimethylamino-2-propoxide, C5H12NO) on δ-Ni₂Si(100)", "what_changes": "the layer that covers the face", "about": "These values are gathered from the members' own records, and the series may have further members that aren't given here. A pair of members is compared in the methods that have both. The methods disagree on it if two put it in opposite orders, each by more than any stated margin, and it's otherwise too close to tell if one is within that margin. Signs are counted likewise. A percentage is null where the mean size is within the margin. Agreement between methods doesn't show that they're right.", "quantities": [{"quantity": "the top above the reactants, in eV", "methods_and_checks": ["Plane-wave PAW DFT. rev-vdW-DF2 made the structures and vibrations, from starts that learned potentials proposed, and r²SCAN+rVV10, optB88-vdW and RPBE are single points on those structures. optB88-vdW is close kin to rev-vdW-DF2, so their agreement shows little. RPBE has no dispersion, so it binds large fragments too weakly, to the slab and to each other. A star marks what is adsorbed. Energies are electronic, with no zero-point energy unless they say so. PET-MAD ran with D3 dispersion. A covered cell keeps its whole layer, and no barrier to getting through that is counted. Against 15 barriers of small molecules on Ru, Rh, Ir and NiAl, derived from measurements (three are those of functionals that match molecular beams, one of them RPBE), the mean absolute error was 0.41 eV (46% of the mean size) in rev-vdW-DF2, 0.50 (55%) in r²SCAN+rVV10, 0.35 (39%) in optB88-vdW and 0.16 (18%) in RPBE. On average rev-vdW-DF2 put the 7 from the gas 0.56 eV (77%) too low, the 5 splittings on the surface 0.29 eV (31%) too low and the 3 recombinations 0.28 eV (22%) too high. In rev-vdW-DF2, 29 differences between them of over 0.2 eV (0.87 on average) were 58% off, and 86% had the right sign. So rev-vdW-DF2 missed our pass mark (0.2 eV and 25%, with differences under 50% off and 85% right in sign). RPBE met it. Trends between faces are barely tested. No measured case had a halogen, a precursor or a large ligand, or was on Mo or a silicide. That check is of clean faces. Among spectators only two values were checked, water's binding among O on Ru and CO's barrier to burning among O on Rh (with 0.44 of a layer, against the measured 0.5), and the mean absolute error was 0.18 eV (20% of the mean size) in rev-vdW-DF2, 0.33 (37%) in r²SCAN+rVV10, 0.18 (21%) in optB88-vdW and 0.27 (30%) in RPBE. These are too few for a pass."], "members": [{"member": "none", "rev-vdW-DF2": 1.1, "r²SCAN+rVV10": 1.14, "optB88-vdW": 1.17, "RPBE": 1.19}, {"member": "Si*, 16 in the cell, or 15.3 a nm²", "note": "Its own record lists doubts.", "rev-vdW-DF2": 2.04, "r²SCAN+rVV10": 1.93, "optB88-vdW": 2.09, "RPBE": 2.04}], "agreement": {"margin": 0.05, "all methods but RPBE": {"on_each_member's_sign": {"agree": 2, "disagree": 0}, "on_each_pair's_order": {"agree": 1, "disagree": 0}}, "all methods": {"on_each_member's_sign": {"agree": 2, "disagree": 0}, "on_each_pair's_order": {"agree": 1, "disagree": 0}}, "r²SCAN+rVV10 against rev-vdW-DF2": {"on_each_member's_sign": {"agree": 2, "disagree": 0}, "on_each_pair's_order": {"agree": 1, "disagree": 0}, "mean_difference": -0.035, "mean_absolute_difference_as_percent_of_the_mean_size": 4.8, "mean_absolute_difference_in_changes_between_members_as_percent_of_their_mean_size": 16.0}, "optB88-vdW against rev-vdW-DF2": {"on_each_member's_sign": {"agree": 2, "disagree": 0}, "on_each_pair's_order": {"agree": 1, "disagree": 0}, "mean_difference": 0.06, "mean_absolute_difference_as_percent_of_the_mean_size": 3.8, "mean_absolute_difference_in_changes_between_members_as_percent_of_their_mean_size": 2.1}, "RPBE against rev-vdW-DF2": {"on_each_member's_sign": {"agree": 2, "disagree": 0}, "on_each_pair's_order": {"agree": 1, "disagree": 0}, "mean_difference": 0.045, "mean_absolute_difference_as_percent_of_the_mean_size": 2.9, "mean_absolute_difference_in_changes_between_members_as_percent_of_their_mean_size": 9.6}}}]}